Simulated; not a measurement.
{"formula": "BaSrZn4", "space_group": "Immm", "property": "vacancy", "of": {"defect": "Zn vacancy", "charge": 0}, "method": {"name": "r²SCAN supercell, relaxed in a fixed cell", "program": "dft", "known_error": "In 25 pure metals the vacancy's energy was 0.3 eV from the measured one on average and up to 1.1 eV off; no alloy or metallic compound was checked, and of magnetic compounds only two oxides, whose O vacancies were 0.3 and 0.9 eV too high."}, "notes": ["It is in a supercell of 48 atoms that repeats every 11.9 Å.", "Its cell was run without spin, so no moment was looked for.", "In the compound the chemical potential of Zn is at most its element's, and wherever it is lower, the vacancy costs less by as much."], "structure": {"cell": {"a": 4.556, "b": 7.831, "c": 8.962}, "sites": [["Ba", "2a", 0, 0, 0], ["Sr", "2c", 0.5, 0.5, 0], ["Zn", "8l", 0, 0.334, 0.2449]], "relaxed_in": "r²SCAN", "starting_structure": "a calculated one from the Alexandria database"}, "values": {"formation_energy_with_its_atom_put_in_its_element_eV": 0.69, "the_same_with_no_atom_moved_eV": 0.81, "element_as": "hcp Zn (space group P6_3/mmc)", "change_of_net_moment_muB": null}, "ground_state": {"method": "r²SCAN", "program": "dft", "energy_above_hull_meV_per_atom": 18, "magnetic_order": "none"}, "notes_on_the_results": {"notes": ["Relaxing moves the nearest atoms: 3 Zn by 0.21 Å outwards on average.", "A learned potential (PET-OMat) gave DFT its first guess, and found no other low minimum by pushing the atoms around this vacancy."]}, "run_times": {"this_property": ["The learned potential PET-OMat, relaxations of a supercell with a vacancy (47 atoms, 1 defect position): 27 s on 16 vCPUs (AMD EPYC).", "r²SCAN relaxation in a fixed cell, 2 runs (16 k-points, 4 steps): 34 s (47 atoms) and 36 s (48 atoms) on 16 vCPUs (AMD EPYC).", "r²SCAN single point, 3 runs: from 24 s (47 atoms, 16 k-points) to 2.0 min (47 atoms, 5×5×5 k-mesh) on 16 vCPUs (AMD EPYC), summing to 2.8 min.", "r²SCAN single point (6 atoms, 128 k-points): 18 s on 4 vCPUs (AMD EPYC).", "Together these used 72 vCPU-minutes.", "Its runs, timed or not, include those on the perfect crystal, but not any shared ones behind its element's energy."]}}